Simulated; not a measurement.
{"formula": "Na5SiAs3", "space_group": "P2_1/c", "property": "relaxed structure and formation energy", "method": {"name": "r²SCAN", "program": "dft", "known_error": "On compounds other than oxides and halides in our tests, it missed measured formation enthalpies by 0.06 eV per atom and volumes by 1.6% on average. Its competing phases and elements may have used any of our builds. Put on one zero, their energies agreed within 0.13 meV per atom in nine of ten, but about one magnetic run in fifty ended in another state."}, "notes": ["A learned potential took the relaxation's first steps, and DFT finished it. No distortion of lower symmetry was looked for, except any that an order of spins or orbitals brings, so the crystal may be unstable against one.", "The hull is built from a list of measured and predicted phases of these elements, in the same method. Most of those were relaxed by a learned potential and then loosely by DFT, which in a few left the potential's cell as it was.", "A label such as Na1 counts that element's sites, in the structure's order.", "The formation energy is relative to bcc Na, diamond Si and black As (not its usual form).", "Our list of phases has no other structure of this formula, so none was compared.", "The gap in r²SCAN is typically 20 to 30% too narrow, by our tests."], "values": {"formation_energy_eV_per_atom": -0.558, "energy_above_hull_meV_per_atom": 0, "cohesive_energy_eV_per_atom": 2.63, "band_gap_eV": 1.4, "gap_is_direct": false, "least_direct_gap_eV": 1.46, "density_g_per_cm3": 2.99, "volume_Å3_per_atom": 22.68, "magnetic_order": "none", "dimensions_of_bonding": 3, "is_polar": false, "nearest_neighbours_Å": {"Si–As": 2.36, "Na–As": 2.92}, "neighbours": {"Na1": "4 As at 2.94 to 3.08 Å [NaAs₄ tetrahedron, angles 100 to 119°]", "Na2": "5 As at 2.93 to 3.46 Å, 3 Na (1 at 3.18, 1 at 3.37 and 1 at 3.40 Å) and 1 Si at 3.22 Å [1 more As at 3.71 Å]", "Na3": "5 As at 3.06 to 3.38 Å, 4 Na at 3.29 to 3.39 Å and 2 Si at 3.31 and 3.36 Å [1 more As at 3.68 Å]", "Na4": "4 As (2 at 2.92, 1 at 2.93 and 1 at 2.95 Å) [NaAs₄, with angles of 87 to 120°]", "Na5": "5 As at 2.97 to 3.65 Å, 6 Na at 3.30 to 3.57 Å and 2 Si at 3.42 and 3.49 Å", "Si": "4 As at 2.36 to 2.45 Å [SiAs₄ tetrahedron, angles 94 to 115°]", "As1": "1 Si at 2.38 Å and 8 Na at 2.95 to 3.28 Å", "As2": "2 Si at 2.42 and 2.45 Å (86° apart) and 7 Na at 2.92 to 3.46 Å", "As3": "1 Si at 2.36 Å and 9 Na at 2.92 to 3.71 Å"}, "shortest_distances_of_other_pairs_Å": {"Si–Si": 3.31}, "lowest_mixture_of_other_formulas": [{"formula": "Na2SiAs2", "space_group": "Ibam", "share_of_atoms": 0.556, "formation_energy_eV_per_atom": -0.478, "structure_is_by_analogy": true}, {"formula": "Na3As", "space_group": "P6_3/mmc", "share_of_atoms": 0.444, "formation_energy_eV_per_atom": -0.551, "structure_is_from": "the Materials Project"}], "energy_above_that_mixture_meV_per_atom": -47}, "measured": ["Measured at an unlisted temperature: a = 8.177 Å, b = 7.529 Å, c = 15.693 Å and β = 120.90° (Eisenmann et al., Zeitschrift für Kristallographie, 1991; COD 1008462). The relaxed volume is 1.5% smaller. In the measured cell, the relaxed fractional coordinates put every atom within 0.03 Å of its measured place.", "Measured: volume 23.03 Å³/atom (diffraction)."], "structure": {"cell": {"a": 8.153, "b": 7.475, "c": 15.724, "beta": 121.57}, "sites": [["Na", "4e", 0.0037, 0.1633, 0.081], ["Na", "4e", 0.0717, 0.0054, 0.7571], ["Na", "4e", 0.2639, 0.5161, 0.0875], ["Na", "4e", 0.318, 0.6521, 0.7418], ["Na", "4e", 0.4174, 0.0299, 0.0825], ["Si", "4e", 0.343, 0.1406, 0.4149], ["As", "4e", 0.0778, 0.2392, 0.9197], ["As", "4e", 0.347, 0.6848, 0.934], ["As", "4e", 0.3561, 0.2338, 0.275]], "relaxed_in": "r²SCAN", "before_relaxation": {"source": "a measured one from the Crystallography Open Database", "space_group": "P2_1/c", "cell": {"a": 8.177, "b": 7.529, "c": 15.693, "beta": 120.9}, "sites": [["Na", "4e", 0.0025, 0.1646, 0.0811], ["Na", "4e", 0.0724, 0.0056, 0.7584], ["Na", "4e", 0.2635, 0.5152, 0.0888], ["Na", "4e", 0.3164, 0.6514, 0.7406], ["Na", "4e", 0.4189, 0.031, 0.0841], ["Si", "4e", 0.3439, 0.1399, 0.416], ["As", "4e", 0.08, 0.2394, 0.9204], ["As", "4e", 0.3483, 0.6824, 0.9338], ["As", "4e", 0.356, 0.2335, 0.2764]]}}, "notes_on_the_results": {"notes": ["Its formula gives only the ratio of its atoms. Judged by their distances, some form Si2As6 groups.", "Through its 4 to 5 As, each Na shares edges with 7 to 10 Na and 0 to 2 Si, and corners with 11 to 14 Na (Na–As–Na 94 to 152°) and 2 to 5 Si. Through its 4 As, Si shares edges with 7 Na and 1 Si, and corners with 16 Na.", "The relaxed crystal is itself among the listed phases, one from the Materials Project, and the Materials Project or the COD lists a sample in its space group.", "No moments survive from a start with parallel spins.", "The band gap is indirect, from a point near k = (0.23, 0, −0.2) to a point near k = (0.27, 0.38, −0.36). The least direct gap lies at Γ. Here k is in the reciprocal axes of the conventional cell."]}, "run_times": {"relaxation_and_ground_state": ["The learned potential PET-MAD, first guess at the structure, which DFT may not use (36 atoms): 22 s on 4 vCPUs (AMD EPYC).", "r²SCAN single point, 2 runs (36 atoms): 19 s (18 k-points, spin-polarised) and 20 s (48 k-points) on 16 vCPUs (AMD EPYC).", "r²SCAN relaxation (36 atoms, 18 k-points, 4 steps): 17 s on 16 vCPUs (AMD EPYC).", "r²SCAN single point with band energies, 4 runs (36 atoms, 18 k-points): from 14 s (bands at 15 k-points) to 26 s (bands at 40 k-points) on 16 vCPUs (AMD EPYC), summing to 85 s.", "Together these used 39 vCPU-minutes."]}}